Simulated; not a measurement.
{"formula": "La2RhIrSn4", "space_group": "Amm2", "property": "Mössbauer parameters", "of": {"nucleus": "193Ir"}, "method": {"name": "r²SCAN", "program": "dft", "known_error": "These runs use's own PAW data, which differ from the ground state's."}, "notes": ["Spin–orbit coupling is left out, which can move the gradients at and beside Ir and Sn. In our tests it moved some heavy elements' by next to nothing, and Bi's in Bi₂Se₃ by over half."], "values": {"sites": {"Ir": {"isomer_shift_mm_per_s": -0.07, "quadrupole_splitting_mm_per_s": -0.23, "Vzz_1e21_V_per_m2": -1.42, "asymmetry": 0.44, "Vzz_axis": "along c (towards a neighbouring Sn)"}}}, "structure": {"cell": {"a": 4.622, "b": 4.568, "c": 18.937}, "sites": [["La", "2a", 0, 0, 0], ["La", "2b", 0.5, 0, 0.226], ["Rh", "2a", 0, 0, 0.7925], ["Ir", "2b", 0.5, 0, 0.4352], ["Sn", "2a", 0, 0, 0.3637], ["Sn", "2a", 0, 0, 0.6579], ["Sn", "2b", 0.5, 0, 0.5702], ["Sn", "2b", 0.5, 0, 0.8619]], "relaxed_in": "r²SCAN", "starting_structure": "a calculated one from the Open Quantum Materials Database"}, "ground_state": {"method": "r²SCAN", "program": "dft", "energy_above_hull_meV_per_atom": 9, "magnetic_order": "none"}, "notes_on_the_results": {"notes": ["The parameters are for atoms at rest. Velocities are for the γ ray of 73 keV. The splitting has the sign of eQVzz, for the ground level's tabulated quadrupole moment Q of +751 mb (Stone, IAEA, INDC(NDS)-0833, 2021).", "At Ir, a coarser mesh of k-points changes the quadrupole splitting by 0.02 mm/s.", "By Löwdin's projections in the DFT code, Ir's d orbitals hold 8.23 electrons, and dxy + dx²−y² − (dxz + dyz)/2 − dz² is −0.03, with z along the axis of Vzz. These counts move charge from anions to cations, so they compare only between sites with like neighbours, and to about 0.03 electron. A positive imbalance makes Vzz more positive, but uneven p orbitals, which aren't counted, often outweigh it.", "The isomer shift is against Ir metal, from the density at the nucleus by a straight line that is fitted to the measured shifts of 7 sites. So few sites make the known error itself unsure, and five of them are complex ions, which we calculated in salts of our own choice."]}, "run_times": {"this_property": ["r²SCAN single point with electric field gradients (8 atoms, 1,944 k-points): 2.8 min on 4 vCPUs (Intel Xeon).", "r²SCAN single point with electric field gradients on a coarser k-mesh as a check (8 atoms, 1,050 k-points): 70 s on 4 vCPUs (Intel Xeon).", "r²SCAN single point (8 atoms, 540 k-points): 55 s on 4 vCPUs (AMD EPYC).", "Together these used 19 vCPU-minutes."]}}